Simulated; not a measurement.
{"material": "amorphous Zn₀.₉Ge₀.₁O₁.₁ on GaN", "family": "amorphous insulators on GaN and silicon carbide", "design": {"channel": "GaN", "host": "Zn", "guest": "Ge", "share": 0.1, "nitrogen": 0}, "what": "band alignment of amorphous Zn₀.₉Ge₀.₁O₁.₁ on GaN(0001)", "method": "The line-up is the mean of 10 stacks in r²SCAN, and the insulator's edges are the median of 6 vibrating cells in dielectric-dependent PBE0. All were quenched with the learned potential PET-MAD. The channel's edges are HSE06's, with spin–orbit coupling. The code is our DFT code, but for the channel's lattice and spin–orbit shift and the permittivity, which are VASP's. The interfaces are abrupt, with no interlayer. A stack has a gap if r²SCAN gives it over 0.3 eV at its one k-point. The others are averaged in, and the barriers are unsound if they are the majority. The optical permittivity is from r²SCAN in VASP.", "check_against_measurements": {"summary": "Barriers for holes were compared with 18 photoemission values from three groups, mostly of simple oxides on GaN. A change of insulator within one group's values was 0.63 eV off, against 1.03 eV for predicting no change, but among the metal oxides alone it was hardly better than predicting no change. Barriers for electrons failed the same check (1.6 eV off, no better than no change), and oxynitrides, the interface's own dipole and the other properties are unchecked.", "properties": {"barrier for holes": {"bar": "missed, with an error in a change of 0.63 eV, where 0.5 was allowed and predicting no change gives 1.03", "least_change_taken_as_resolved": "0.65 eV"}}, "failed": {"barrier for electrons": "an error in a change of 1.63 eV, against a bar of 0.50 and 1.60 for predicting no change"}}, "known_limit": "Against 12 measured cases on GaN and SiC, ten of this method's conduction edges were within about 0.8 eV, as often high as low. MgO's was about 3 eV too low, and that of an oxide of Al and Ti 1.5 eV too high. So a change in the barrier for electrons between insulators was no better than predicting none.", "caveats": ["By our own rule, a cell is partly crystallised if its cations' strongest Bragg peak is over half a perfect crystal's. Glassy ones have 0.15 to 0.4 of it, and some lie between.", "The hybrid's gaps of these glasses can miss those of real films by about 2 eV either way. Silica's is 9.9 eV against a measured 8.9 (Afanas'ev and Stesmans, 2000), and MgO's barriers on GaN are 2.3 eV for holes and 0.1 for electrons, against a measured 1.2 and 2.8 (Supardan and colleagues, 2019)."], "against_photoemission": "This very pair wasn't compared. In the check's ZnO on GaN, the barrier for holes is 0.71 eV below one group's measured value. This design may miss by another amount.", "percent_of_stacks_with_a_gap": 100.0, "channel_gap_ev": 3.154, "values": {"electron_barrier_ev": -0.249, "hole_barrier_ev": 0.496, "insulator_gap_ev": 3.402, "density_g_cm3": 5.068, "optical_permittivity": 3.849}, "standard_errors_of_sampling": {"electron_barrier_ev": 0.092, "hole_barrier_ev": 0.091, "insulator_gap_ev": 0.03, "density_g_cm3": 0.064, "optical_permittivity": 0.02}, "partly_crystallised_but_counted_with_the_rest": {"stacks": "0 of 10", "cells_of_the_glass": "0 of 6"}, "definitions": "The barrier for holes is the channel's valence edge less the insulator's, and that for electrons is the insulator's conduction edge less the channel's. By our own rule, the glass's valence edge passes over one filled level for every 20 anions, which in oxides usually puts it 0.2 to 0.7 eV under the highest, and with nitrogen can put it further. Its conduction edge passes over up to as many empty levels that are spread over fewer than ten atoms.", "run_times": ["r²SCAN and HSE06 on the channel's crystal in our DFT code (4 atoms): 11 s on 16 vCPUs (Intel Xeon).", "melt, quench and vibrations of the glass with PET-MAD, 6 runs (137 atoms): 3,555 to 3,923 s each on 4 vCPUs (AMD EPYC).", "r²SCAN relaxation of the glass in our DFT code, 6 runs (137 atoms): 162 to 1,329 s each on 16 vCPUs (AMD EPYC, Intel Xeon).", "levels of the glass in our DFT code, once with HSE06 and twice with dielectric-dependent PBE0, 6 runs (137 atoms): 705 to 1,399 s each on 16 vCPUs (AMD EPYC, Intel Xeon).", "melt and quench of the insulator on the channel with PET-MAD, 10 runs (322 atoms): 790 to 1,720 s each on 16 vCPUs (AMD EPYC, Intel Xeon).", "r²SCAN relaxation of the stack in our DFT code, 10 runs (412 atoms): 434 to 1,582 s each on 16 vCPUs (Intel Xeon)."]}